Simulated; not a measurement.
{"material": "amorphous Sc₀.₉Al₀.₁O₁.₂₉N₀.₁₄ on 4H-SiC", "family": "amorphous insulators on GaN and silicon carbide", "design": {"channel": "4H-SiC", "host": "Sc", "guest": "Al", "share": 0.1, "nitrogen": 0.1}, "what": "one periodic stack of amorphous Sc₀.₉Al₀.₁O₁.₂₉N₀.₁₄ and 4H-SiC(0001), with two interfaces", "formula": "Al4Sc37C120H24N7O63Si120", "method": "Quenched from the melt with the learned potential PET-MAD, and partly relaxed in r²SCAN with the channel's inner planes held. The barriers use this stack's line-up, HSE06 edges for the channel, and dielectric-dependent PBE0 edges for the vibrating glass. The channel is two mirrored halves, whose backs are capped with hydrogen and face each other across a gap.", "check_against_measurements": {"summary": "Barriers for holes were compared with 18 photoemission values from three groups, mostly of simple oxides on GaN. A change of insulator within one group's values was 0.63 eV off, against 1.03 eV for predicting no change, but among the metal oxides alone it was hardly better than predicting no change. Barriers for electrons failed the same check (1.6 eV off, no better than no change), and oxynitrides, the interface's own dipole and the other properties are unchecked.", "properties": {"barrier for holes": {"bar": "missed, with an error in a change of 0.63 eV, where 0.5 was allowed and predicting no change gives 1.03", "least_change_taken_as_resolved": "0.65 eV"}}, "failed": {"barrier for electrons": "an error in a change of 1.63 eV, against a bar of 0.50 and 1.60 for predicting no change"}}, "known_limit": "Against 12 measured cases on GaN and SiC, ten of this method's conduction edges were within about 0.8 eV, as often high as low. MgO's was about 3 eV too low, and that of an oxide of Al and Ti 1.5 eV too high. So a change in the barrier for electrons between insulators was no better than predicting none.", "caveats": ["By our own rule, a cell is partly crystallised if its cations' strongest Bragg peak is over half a perfect crystal's. Glassy ones have 0.15 to 0.4 of it, and some lie between.", "The hybrid's gaps of these glasses can miss those of real films by about 2 eV either way. Silica's is 9.9 eV against a measured 8.9 (Afanas'ev and Stesmans, 2000), and MgO's barriers on GaN are 2.3 eV for holes and 0.1 for electrons, against a measured 1.2 and 2.8 (Supardan and colleagues, 2019)."], "quench_ps": 13.8, "partly_crystallised": false, "strongest_bragg_peak_of_the_cations": 0.312, "barriers_ev": {"electrons": 0.491, "holes": 1.376}, "r2scan_gap_at_one_k_point_ev": 2.828, "largest_force_left_ev_angstrom": 0.065, "structure_from_learned_potential": {"lattice_angstrom": [[9.228, 5.328, 0.0], [-9.228, 5.328, 0.0], [0.0, 0.0, 43.605]], "sites_fractional": [["Si", 0.9988, 0.4989, 0.6295], ["Si", 0.1625, 0.8302, 0.6278], ["Si", 0.9987, 0.0005, 0.628], ["Si", 0.1642, 0.3318, 0.6269], ["Si", 0.3324, 0.6695, 0.6277], ["Si", 0.332, 0.1652, 0.6286], ["Si", 0.4973, 0.4994, 0.6286], ["Si", 0.665, 0.8332, 0.6285], ["Si", 0.4987, 0.0018, 0.6294], ["Si", 0.6683, 0.3341, 0.6307], ["Si", 0.8313, 0.6653, 0.6292], ["Si", 0.8299, 0.1652, 0.6288], ["C", 0.165, 0.6653, 0.6138], ["C", 0.3324, 0.9996, 0.6144], ["C", 0.1666, 0.1657, 0.6137], ["C", 0.332, 0.5009, 0.6139], ["C", 0.5001, 0.8358, 0.6144], ["C", 0.4992, 0.3329, 0.6152], ["C", 0.6646, 0.6663, 0.6146], ["C", 0.8314, 0.9992, 0.6141], ["C", 0.6647, 0.1665, 0.6146], ["C", 0.8326, 0.5, 0.6144], ["C", 0.9966, 0.8327, 0.6142], ["C", 0.9971, 0.3313, 0.6143], ["Si", 0.166, 0.6661, 0.5707], ["Si", 0.3335, 0.0001, 0.5709], ["Si", 0.1668, 0.1663, 0.5705], ["Si", 0.3333, 0.5003, 0.5706], ["Si", 0.5002, 0.8342, 0.5708], ["Si", 0.5001, 0.3333, 0.5713], ["Si", 0.6664, 0.6665, 0.571], ["Si", 0.8328, 0.9999, 0.5708], ["Si", 0.6662, 0.1667, 0.5712], ["Si", 0.833, 0.4999, 0.5712], ["Si", 0.9991, 0.8329, 0.5709], ["Si", 0.9989, 0.3329, 0.5709], ["C", 0.1667, 0.5, 0.5564], ["C", 0.3333, 0.8333, 0.5564], ["C", 0.1667, 1.0, 0.5564], ["C", 0.3333, 0.3333, 0.5564], ["C", 0.5, 0.6667, 0.5564], ["C", 0.5, 0.1667, 0.5564], ["C", 0.6667, 0.5, 0.5564], ["C", 0.8333, 0.8333, 0.5564], ["C", 0.6667, 1.0, 0.5564], ["C", 0.8333, 0.3333, 0.5564], ["C", 0.0, 0.6667, 0.5564], ["C", 0.0, 0.1667, 0.5564], ["Si", 0.1667, 0.5, 0.513], ["Si", 0.3333, 0.8333, 0.513], ["Si", 0.1667, 1.0, 0.513], ["Si", 0.3333, 0.3333, 0.513], ["Si", 0.5, 0.6667, 0.513], ["Si", 0.5, 0.1667, 0.513], ["Si", 0.6667, 0.5, 0.513], ["Si", 0.8333, 0.8333, 0.513], ["Si", 0.6667, 1.0, 0.513], ["Si", 0.8333, 0.3333, 0.513], ["Si", 0.0, 0.6667, 0.513], ["Si", 0.0, 0.1667, 0.513], ["C", 0.1667, 0.6667, 0.4985], ["C", 0.3333, 0.0, 0.4985], ["C", 0.1667, 0.1667, 0.4985], ["C", 0.3333, 0.5, 0.4985], ["C", 0.5, 0.8333, 0.4985], ["C", 0.5, 0.3333, 0.4985], ["C", 0.6667, 0.6667, 0.4985], ["C", 0.8333, 0.0, 0.4985], ["C", 0.6667, 0.1667, 0.4985], ["C", 0.8333, 0.5, 0.4985], ["C", 0.0, 0.8333, 0.4985], ["C", 0.0, 0.3333, 0.4985], ["Si", 0.1667, 0.6667, 0.4552], ["Si", 0.3333, 0.0, 0.4552], ["Si", 0.1667, 0.1667, 0.4552], ["Si", 0.3333, 0.5, 0.4552], ["Si", 0.5, 0.8333, 0.4552], ["Si", 0.5, 0.3333, 0.4552], ["Si", 0.6667, 0.6667, 0.4552], ["Si", 0.8333, 0.0, 0.4552], ["Si", 0.6667, 0.1667, 0.4552], ["Si", 0.8333, 0.5, 0.4552], ["Si", 0.0, 0.8333, 0.4552], ["Si", 0.0, 0.3333, 0.4552], ["C", 1.0, 0.5, 0.4409], ["C", 0.1667, 0.8333, 0.4409], ["C", 0.0, 0.0, 0.4409], ["C", 0.1667, 0.3333, 0.4409], ["C", 0.3333, 0.6667, 0.4409], ["C", 0.3333, 0.1667, 0.4409], ["C", 0.5, 0.5, 0.4409], ["C", 0.6667, 0.8333, 0.4409], ["C", 0.5, 1.0, 0.4409], ["C", 0.6667, 0.3333, 0.4409], ["C", 0.8333, 0.6667, 0.4409], ["C", 0.8333, 0.1667, 0.4409], ["Si", 1.0, 0.5, 0.3975], ["Si", 0.1667, 0.8333, 0.3975], ["Si", 0.0, 0.0, 0.3975], ["Si", 0.1667, 0.3333, 0.3975], ["Si", 0.3333, 0.6667, 0.3975], ["Si", 0.3333, 0.1667, 0.3975], ["Si", 0.5, 0.5, 0.3975], ["Si", 0.6667, 0.8333, 0.3975], ["Si", 0.5, 1.0, 0.3975], ["Si", 0.6667, 0.3333, 0.3975], ["Si", 0.8333, 0.6667, 0.3975], ["Si", 0.8333, 0.1667, 0.3975], ["C", 0.1667, 0.6667, 0.383], ["C", 0.3333, 0.0, 0.383], ["C", 0.1667, 0.1667, 0.383], ["C", 0.3333, 0.5, 0.383], ["C", 0.5, 0.8333, 0.383], ["C", 0.5, 0.3333, 0.383], ["C", 0.6667, 0.6667, 0.383], ["C", 0.8333, 0.0, 0.383], ["C", 0.6667, 0.1667, 0.383], ["C", 0.8333, 0.5, 0.383], ["C", 0.0, 0.8333, 0.383], ["C", 0.0, 0.3333, 0.383], ["H", 0.1667, 0.6667, 0.3585], ["H", 0.3333, 0.0, 0.3585], ["H", 0.1667, 0.1667, 0.3585], ["H", 0.3333, 0.5, 0.3585], ["H", 0.5, 0.8333, 0.3585], ["H", 0.5, 0.3333, 0.3585], ["H", 0.6667, 0.6667, 0.3585], ["H", 0.8333, 0.0, 0.3585], ["H", 0.6667, 0.1667, 0.3585], ["H", 0.8333, 0.5, 0.3585], ["H", 0.0, 0.8333, 0.3585], ["H", 0.0, 0.3333, 0.3585], ["Si", 0.0015, 0.5011, 0.9983], ["Si", 0.168, 0.8379, 0.9986], ["Si", 0.9987, 0.0013, 0.999], ["Si", 0.1691, 0.3359, 0.0001], ["Si", 0.3363, 0.6684, 0.0001], ["Si", 0.3335, 0.1699, 0.9993], ["Si", 0.4984, 0.5032, 0.0035], ["Si", 0.6666, 0.8352, 0.9997], ["Si", 0.5045, 0.0046, 0.9991], ["Si", 0.6664, 0.3372, 0.9987], ["Si", 0.83, 0.6685, 0.9994], ["Si", 0.8374, 0.1708, 0.9984], ["C", 0.1685, 0.6698, 0.0129], ["C", 0.3356, 0.0027, 0.0134], ["C", 0.1654, 0.1675, 0.014], ["C", 0.3315, 0.5022, 0.0157], ["C", 0.5006, 0.8357, 0.0139], ["C", 0.5011, 0.3354, 0.0145], ["C", 0.6669, 0.6702, 0.0154], ["C", 0.8332, 0.0027, 0.0135], ["C", 0.6704, 0.1719, 0.0131], ["C", 0.8342, 0.5023, 0.0128], ["C", 0.9996, 0.8345, 0.0133], ["C", 0.0017, 0.3355, 0.0136], ["Si", 0.1669, 0.6673, 0.0571], ["Si", 0.3336, 0.0001, 0.0572], ["Si", 0.1661, 0.1665, 0.0575], ["Si", 0.3324, 0.5004, 0.0585], ["Si", 0.5, 0.8337, 0.0576], ["Si", 0.5004, 0.3331, 0.0578], ["Si", 0.6672, 0.6678, 0.0582], ["Si", 0.8335, 0.0008, 0.0573], ["Si", 0.6675, 0.1679, 0.0572], ["Si", 0.8334, 0.5003, 0.0571], ["Si", 0.0, 0.8336, 0.0572], ["Si", 0.9999, 0.3334, 0.0574], ["C", 0.1667, 0.5, 0.0721], ["C", 0.3333, 0.8333, 0.0721], ["C", 0.1667, 1.0, 0.0721], ["C", 0.3333, 0.3333, 0.0721], ["C", 0.5, 0.6667, 0.0721], ["C", 0.5, 0.1667, 0.0721], ["C", 0.6667, 0.5, 0.0721], ["C", 0.8333, 0.8333, 0.0721], ["C", 0.6667, 1.0, 0.0721], ["C", 0.8333, 0.3333, 0.0721], ["C", 0.0, 0.6667, 0.0721], ["C", 0.0, 0.1667, 0.0721], ["Si", 0.1667, 0.5, 0.1155], ["Si", 0.3333, 0.8333, 0.1155], ["Si", 0.1667, 1.0, 0.1155], ["Si", 0.3333, 0.3333, 0.1155], ["Si", 0.5, 0.6667, 0.1155], ["Si", 0.5, 0.1667, 0.1155], ["Si", 0.6667, 0.5, 0.1155], ["Si", 0.8333, 0.8333, 0.1155], ["Si", 0.6667, 1.0, 0.1155], ["Si", 0.8333, 0.3333, 0.1155], ["Si", 0.0, 0.6667, 0.1155], ["Si", 0.0, 0.1667, 0.1155], ["C", 0.1667, 0.6667, 0.1299], ["C", 0.3333, 0.0, 0.1299], ["C", 0.1667, 0.1667, 0.1299], ["C", 0.3333, 0.5, 0.1299], ["C", 0.5, 0.8333, 0.1299], ["C", 0.5, 0.3333, 0.1299], ["C", 0.6667, 0.6667, 0.1299], ["C", 0.8333, 0.0, 0.1299], ["C", 0.6667, 0.1667, 0.1299], ["C", 0.8333, 0.5, 0.1299], ["C", 0.0, 0.8333, 0.1299], ["C", 0.0, 0.3333, 0.1299], ["Si", 0.1667, 0.6667, 0.1732], ["Si", 0.3333, 0.0, 0.1732], ["Si", 0.1667, 0.1667, 0.1732], ["Si", 0.3333, 0.5, 0.1732], ["Si", 0.5, 0.8333, 0.1732], ["Si", 0.5, 0.3333, 0.1732], ["Si", 0.6667, 0.6667, 0.1732], ["Si", 0.8333, 0.0, 0.1732], ["Si", 0.6667, 0.1667, 0.1732], ["Si", 0.8333, 0.5, 0.1732], ["Si", 0.0, 0.8333, 0.1732], ["Si", 0.0, 0.3333, 0.1732], ["C", 1.0, 0.5, 0.1875], ["C", 0.1667, 0.8333, 0.1875], ["C", 0.0, 0.0, 0.1875], ["C", 0.1667, 0.3333, 0.1875], ["C", 0.3333, 0.6667, 0.1875], ["C", 0.3333, 0.1667, 0.1875], ["C", 0.5, 0.5, 0.1875], ["C", 0.6667, 0.8333, 0.1875], ["C", 0.5, 1.0, 0.1875], ["C", 0.6667, 0.3333, 0.1875], ["C", 0.8333, 0.6667, 0.1875], ["C", 0.8333, 0.1667, 0.1875], ["Si", 1.0, 0.5, 0.231], ["Si", 0.1667, 0.8333, 0.231], ["Si", 0.0, 0.0, 0.231], ["Si", 0.1667, 0.3333, 0.231], ["Si", 0.3333, 0.6667, 0.231], ["Si", 0.3333, 0.1667, 0.231], ["Si", 0.5, 0.5, 0.231], ["Si", 0.6667, 0.8333, 0.231], ["Si", 0.5, 1.0, 0.231], ["Si", 0.6667, 0.3333, 0.231], ["Si", 0.8333, 0.6667, 0.231], ["Si", 0.8333, 0.1667, 0.231], ["C", 0.1667, 0.6667, 0.2454], ["C", 0.3333, 0.0, 0.2454], ["C", 0.1667, 0.1667, 0.2454], ["C", 0.3333, 0.5, 0.2454], ["C", 0.5, 0.8333, 0.2454], ["C", 0.5, 0.3333, 0.2454], ["C", 0.6667, 0.6667, 0.2454], ["C", 0.8333, 0.0, 0.2454], ["C", 0.6667, 0.1667, 0.2454], ["C", 0.8333, 0.5, 0.2454], ["C", 0.0, 0.8333, 0.2454], ["C", 0.0, 0.3333, 0.2454], ["H", 0.1667, 0.6667, 0.27], ["H", 0.3333, 0.0, 0.27], ["H", 0.1667, 0.1667, 0.27], ["H", 0.3333, 0.5, 0.27], ["H", 0.5, 0.8333, 0.27], ["H", 0.5, 0.3333, 0.27], ["H", 0.6667, 0.6667, 0.27], ["H", 0.8333, 0.0, 0.27], ["H", 0.6667, 0.1667, 0.27], ["H", 0.8333, 0.5, 0.27], ["H", 0.0, 0.8333, 0.27], ["H", 0.0, 0.3333, 0.27], ["O", 0.3279, 0.1714, 0.9626], ["O", 0.3067, 0.0459, 0.9022], ["O", 0.8042, 0.2223, 0.8336], ["Al", 0.0025, 0.3294, 0.739], ["Sc", 0.8392, 0.0033, 0.694], ["Sc", 0.2917, 0.4992, 0.6914], ["O", 0.5175, 0.1849, 0.7238], ["O", 0.2475, 0.0684, 0.7841], ["Sc", 0.3719, 0.2227, 0.8161], ["Sc", 0.8671, 0.6462, 0.8158], ["Sc", 0.5072, 0.3386, 0.6961], ["O", 0.3377, 0.8677, 0.7844], ["O", 0.3445, 0.6623, 0.9609], ["O", 0.2913, 0.0547, 0.8442], ["O", 0.4915, 0.5, 0.6669], ["O", 0.6988, 0.5248, 0.7886], ["O", 0.9959, 0.895, 0.903], ["O", 0.3423, 0.677, 0.6655], ["O", 0.5453, 0.7083, 0.7831], ["Sc", 0.3754, 0.5375, 0.7556], ["Sc", 0.1834, 0.4039, 0.8114], ["O", 0.4493, 0.3886, 0.8463], ["N", 0.6713, 0.3312, 0.6696], ["Al", 0.64, 0.1221, 0.8116], ["Sc", 0.5977, 0.6622, 0.8787], ["Sc", 0.1638, 0.1711, 0.6946], ["O", 0.4929, 0.9996, 0.6682], ["O", 0.6657, 0.8346, 0.9619], ["O", 0.2668, 0.7833, 0.8431], ["O", 0.8482, 0.1817, 0.96], ["N", 0.458, 0.498, 0.9091], ["Sc", 0.028, 0.288, 0.9244], ["Sc", 0.4187, 0.7753, 0.8135], ["Sc", 0.7006, 0.2008, 0.9335], ["Sc", 0.9771, 0.8254, 0.7442], ["O", 0.1694, 0.4979, 0.73], ["N", 0.5495, 0.2021, 0.7905], ["O", 0.6691, 0.9898, 0.7198], ["Sc", 0.6822, 0.182, 0.6973], ["Sc", 0.0754, 0.0343, 0.8641], ["Al", 0.9049, 0.3724, 0.8595], ["O", 0.1366, 0.1973, 0.8995], ["O", 0.013, 0.8276, 0.8425], ["O", 0.1577, 0.8287, 0.6646], ["O", 0.0376, 0.7336, 0.7834], ["O", 0.3475, 0.7813, 0.9048], ["N", 0.9277, 0.9636, 0.7766], ["Sc", 0.8703, 0.5272, 0.6956], ["Sc", 0.5247, 0.8633, 0.9313], ["O", 0.8057, 0.8302, 0.7221], ["O", 0.877, 0.5191, 0.8488], ["Sc", 0.6763, 0.3734, 0.7576], ["O", 0.3415, 0.8564, 0.7242], ["O", 0.1679, 0.8405, 0.9604], ["O", 0.5789, 0.0439, 0.9034], ["O", 0.9911, 0.9932, 0.9611], ["Sc", 0.3048, 0.3761, 0.8783], ["Sc", 0.1628, 0.6707, 0.9368], ["O", 0.0111, 0.5025, 0.9609], ["Sc", 0.6233, 0.4946, 0.9366], ["O", 0.0193, 0.6762, 0.7252], ["O", 0.7066, 0.0281, 0.7891], ["N", 0.672, 0.4979, 0.7208], ["Sc", 0.3993, 0.0502, 0.7597], ["Sc", 0.6648, 0.6576, 0.6967], ["Sc", 0.3883, 0.9653, 0.8755], ["O", 0.2575, 0.592, 0.7858], ["O", 0.036, 0.2842, 0.7775], ["O", 0.5498, 0.9835, 0.8408], ["Sc", 0.2784, 0.9631, 0.6946], ["Sc", 0.9092, 0.0979, 0.8104], ["O", 0.0025, 0.1786, 0.7205], ["O", 0.9984, 0.498, 0.6664], ["O", 0.3588, 0.3955, 0.7877], ["O", 0.8044, 0.6653, 0.9619], ["Sc", 0.8271, 0.8353, 0.9327], ["O", 0.1847, 0.3511, 0.9623], ["O", 0.8169, 0.1512, 0.6666], ["O", 0.3203, 0.3516, 0.7184], ["O", 0.3254, 0.159, 0.6674], ["O", 0.6764, 0.8563, 0.9011], ["O", 0.8226, 0.6607, 0.6669], ["O", 0.7133, 0.6716, 0.8413], ["O", 0.4044, 0.6156, 0.8469], ["Sc", 0.1891, 0.8855, 0.8144], ["O", 0.6648, 0.8342, 0.667], ["O", 0.4853, 0.5073, 0.9663], ["O", 0.8409, 0.3394, 0.7306], ["O", 0.4787, 0.6596, 0.7173], ["Sc", 0.7148, 0.8887, 0.7602], ["O", 0.7492, 0.6397, 0.9048], ["Sc", 0.5494, 0.5528, 0.8135], ["Sc", 0.9325, 0.697, 0.8804], ["Sc", 0.1198, 0.1327, 0.7622], ["O", 0.1694, 0.3304, 0.6644], ["O", 0.092, 0.4347, 0.8493], ["Sc", 0.18, 0.6942, 0.7536], ["Sc", 0.2239, 0.6236, 0.8727], ["O", 0.9996, 0.0159, 0.6657], ["O", 0.5282, 0.0123, 0.9617], ["O", 0.064, 0.6384, 0.8973], ["O", 0.662, 0.3421, 0.9598], ["O", 0.8821, 0.0176, 0.8527], ["O", 0.143, 0.204, 0.8275], ["Al", 0.3387, 0.4976, 0.9411], ["Sc", 0.7352, 0.0586, 0.8726], ["N", 0.8567, 0.2666, 0.8969], ["Sc", 0.4875, 0.8362, 0.6968], ["Sc", 0.1812, 0.0336, 0.9333], ["N", 0.158, 0.0145, 0.7252], ["O", 0.2014, 0.4823, 0.9114]]}, "structure_after_r2scan": {"lattice_angstrom": [[9.228, 5.328, 0.0], [-9.228, 5.328, 0.0], [0.0, 0.0, 43.605]], "sites_fractional": [["Si", 0.9991, 0.4975, 0.6294], ["Si", 0.162, 0.8287, 0.628], ["Si", 0.9982, 0.9989, 0.6281], ["Si", 0.1638, 0.3303, 0.6272], ["Si", 0.3315, 0.667, 0.6279], ["Si", 0.3311, 0.1633, 0.6287], ["Si", 0.4965, 0.4973, 0.6289], ["Si", 0.6645, 0.831, 0.6286], ["Si", 0.4978, 0.9993, 0.6294], ["Si", 0.668, 0.3319, 0.6309], ["Si", 0.8312, 0.6633, 0.6292], ["Si", 0.8296, 0.1632, 0.6289], ["C", 0.1649, 0.6641, 0.6139], ["C", 0.3316, 0.9979, 0.6146], ["C", 0.166, 0.1644, 0.6139], ["C", 0.3315, 0.4991, 0.6141], ["C", 0.4994, 0.8337, 0.6146], ["C", 0.4987, 0.3312, 0.6154], ["C", 0.6641, 0.6642, 0.6149], ["C", 0.8309, 0.9975, 0.6143], ["C", 0.6643, 0.1645, 0.6147], ["C", 0.8325, 0.4984, 0.6146], ["C", 0.9964, 0.8313, 0.6144], ["C", 0.9968, 0.3297, 0.6145], ["Si", 0.1661, 0.6659, 0.5708], ["Si", 0.3334, 0.9999, 0.571], ["Si", 0.1667, 0.1661, 0.5706], ["Si", 0.3331, 0.4999, 0.5707], ["Si", 0.5001, 0.8339, 0.5709], ["Si", 0.5, 0.3329, 0.5714], ["Si", 0.6663, 0.6661, 0.5711], ["Si", 0.8327, 0.9994, 0.5708], ["Si", 0.6661, 0.1664, 0.5712], ["Si", 0.8331, 0.4995, 0.5713], ["Si", 0.999, 0.8326, 0.5709], ["Si", 0.9989, 0.3326, 0.571], ["C", 0.1667, 0.5, 0.5564], ["C", 0.3333, 0.8333, 0.5564], ["C", 0.1667, 1.0, 0.5564], ["C", 0.3333, 0.3333, 0.5564], ["C", 0.5, 0.6667, 0.5564], ["C", 0.5, 0.1667, 0.5564], ["C", 0.6667, 0.5, 0.5564], ["C", 0.8333, 0.8333, 0.5564], ["C", 0.6667, 1.0, 0.5564], ["C", 0.8333, 0.3333, 0.5564], ["C", 0.0, 0.6667, 0.5564], ["C", 0.0, 0.1667, 0.5564], ["Si", 0.1667, 0.5, 0.513], ["Si", 0.3333, 0.8333, 0.513], ["Si", 0.1667, 1.0, 0.513], ["Si", 0.3333, 0.3333, 0.513], ["Si", 0.5, 0.6667, 0.513], ["Si", 0.5, 0.1667, 0.513], ["Si", 0.6667, 0.5, 0.513], ["Si", 0.8333, 0.8333, 0.513], ["Si", 0.6667, 1.0, 0.513], ["Si", 0.8333, 0.3333, 0.513], ["Si", 0.0, 0.6667, 0.513], ["Si", 0.0, 0.1667, 0.513], ["C", 0.1667, 0.6667, 0.4985], ["C", 0.3333, 0.0, 0.4985], ["C", 0.1667, 0.1667, 0.4985], ["C", 0.3333, 0.5, 0.4985], ["C", 0.5, 0.8333, 0.4985], ["C", 0.5, 0.3333, 0.4985], ["C", 0.6667, 0.6667, 0.4985], ["C", 0.8333, 0.0, 0.4985], ["C", 0.6667, 0.1667, 0.4985], ["C", 0.8333, 0.5, 0.4985], ["C", 0.0, 0.8333, 0.4985], ["C", 0.0, 0.3333, 0.4985], ["Si", 0.1667, 0.6667, 0.4552], ["Si", 0.3333, 0.0, 0.4552], ["Si", 0.1667, 0.1667, 0.4552], ["Si", 0.3333, 0.5, 0.4552], ["Si", 0.5, 0.8333, 0.4552], ["Si", 0.5, 0.3333, 0.4552], ["Si", 0.6667, 0.6667, 0.4552], ["Si", 0.8333, 0.0, 0.4552], ["Si", 0.6667, 0.1667, 0.4552], ["Si", 0.8333, 0.5, 0.4552], ["Si", 0.0, 0.8333, 0.4552], ["Si", 0.0, 0.3333, 0.4552], ["C", 1.0, 0.5, 0.4409], ["C", 0.1667, 0.8333, 0.4409], ["C", 0.0, 0.0, 0.4409], ["C", 0.1667, 0.3333, 0.4409], ["C", 0.3333, 0.6667, 0.4409], ["C", 0.3333, 0.1667, 0.4409], ["C", 0.5, 0.5, 0.4409], ["C", 0.6667, 0.8333, 0.4409], ["C", 0.5, 1.0, 0.4409], ["C", 0.6667, 0.3333, 0.4409], ["C", 0.8333, 0.6667, 0.4409], ["C", 0.8333, 0.1667, 0.4409], ["Si", 1.0, 0.5, 0.3975], ["Si", 0.1667, 0.8333, 0.3975], ["Si", 0.0, 0.0, 0.3975], ["Si", 0.1667, 0.3333, 0.3975], ["Si", 0.3333, 0.6667, 0.3975], ["Si", 0.3333, 0.1667, 0.3975], ["Si", 0.5, 0.5, 0.3975], ["Si", 0.6667, 0.8333, 0.3975], ["Si", 0.5, 1.0, 0.3975], ["Si", 0.6667, 0.3333, 0.3975], ["Si", 0.8333, 0.6667, 0.3975], ["Si", 0.8333, 0.1667, 0.3975], ["C", 0.1667, 0.6667, 0.383], ["C", 0.3333, 0.0, 0.383], ["C", 0.1667, 0.1667, 0.383], ["C", 0.3333, 0.5, 0.383], ["C", 0.5, 0.8333, 0.383], ["C", 0.5, 0.3333, 0.383], ["C", 0.6667, 0.6667, 0.383], ["C", 0.8333, 0.0, 0.383], ["C", 0.6667, 0.1667, 0.383], ["C", 0.8333, 0.5, 0.383], ["C", 0.0, 0.8333, 0.383], ["C", 0.0, 0.3333, 0.383], ["H", 0.1667, 0.6667, 0.3585], ["H", 0.3333, 0.0, 0.3585], ["H", 0.1667, 0.1667, 0.3585], ["H", 0.3333, 0.5, 0.3585], ["H", 0.5, 0.8333, 0.3585], ["H", 0.5, 0.3333, 0.3585], ["H", 0.6667, 0.6667, 0.3585], ["H", 0.8333, 0.0, 0.3585], ["H", 0.6667, 0.1667, 0.3585], ["H", 0.8333, 0.5, 0.3585], ["H", 0.0, 0.8333, 0.3585], ["H", 0.0, 0.3333, 0.3585], ["Si", 0.0029, 0.5004, 0.9985], ["Si", 0.1687, 0.8364, 0.9987], ["Si", 0.9995, 0.0001, 0.9991], ["Si", 0.17, 0.3346, 0.0005], ["Si", 0.3374, 0.6671, 0.0004], ["Si", 0.3344, 0.1688, 0.9991], ["Si", 0.4992, 0.5019, 0.0036], ["Si", 0.6679, 0.8337, 0.0], ["Si", 0.5055, 0.0032, 0.9992], ["Si", 0.6675, 0.3354, 0.999], ["Si", 0.8306, 0.6667, 0.9998], ["Si", 0.8387, 0.1695, 0.9988], ["C", 0.1696, 0.6689, 0.0131], ["C", 0.3366, 0.0018, 0.0133], ["C", 0.1664, 0.1664, 0.014], ["C", 0.3325, 0.501, 0.0159], ["C", 0.5016, 0.8346, 0.014], ["C", 0.5018, 0.3342, 0.0145], ["C", 0.6675, 0.6687, 0.0156], ["C", 0.8343, 0.0016, 0.0137], ["C", 0.671, 0.1704, 0.0133], ["C", 0.8352, 0.501, 0.0131], ["C", 0.0004, 0.8335, 0.0134], ["C", 0.0027, 0.3347, 0.0139], ["Si", 0.1672, 0.6672, 0.0571], ["Si", 0.3338, 0.0001, 0.057], ["Si", 0.1661, 0.1662, 0.0574], ["Si", 0.3326, 0.5002, 0.0585], ["Si", 0.5, 0.8334, 0.0576], ["Si", 0.5005, 0.3328, 0.0578], ["Si", 0.6672, 0.6675, 0.0582], ["Si", 0.8336, 0.0005, 0.0573], ["Si", 0.6676, 0.1676, 0.0572], ["Si", 0.8336, 0.4999, 0.0571], ["Si", 0.0001, 0.8333, 0.0572], ["Si", 0.0002, 0.3333, 0.0574], ["C", 0.1667, 0.5, 0.0721], ["C", 0.3333, 0.8333, 0.0721], ["C", 0.1667, 1.0, 0.0721], ["C", 0.3333, 0.3333, 0.0721], ["C", 0.5, 0.6667, 0.0721], ["C", 0.5, 0.1667, 0.0721], ["C", 0.6667, 0.5, 0.0721], ["C", 0.8333, 0.8333, 0.0721], ["C", 0.6667, 1.0, 0.0721], ["C", 0.8333, 0.3333, 0.0721], ["C", 0.0, 0.6667, 0.0721], ["C", 0.0, 0.1667, 0.0721], ["Si", 0.1667, 0.5, 0.1155], ["Si", 0.3333, 0.8333, 0.1155], ["Si", 0.1667, 1.0, 0.1155], ["Si", 0.3333, 0.3333, 0.1155], ["Si", 0.5, 0.6667, 0.1155], ["Si", 0.5, 0.1667, 0.1155], ["Si", 0.6667, 0.5, 0.1155], ["Si", 0.8333, 0.8333, 0.1155], ["Si", 0.6667, 1.0, 0.1155], ["Si", 0.8333, 0.3333, 0.1155], ["Si", 0.0, 0.6667, 0.1155], ["Si", 0.0, 0.1667, 0.1155], ["C", 0.1667, 0.6667, 0.1299], ["C", 0.3333, 0.0, 0.1299], ["C", 0.1667, 0.1667, 0.1299], ["C", 0.3333, 0.5, 0.1299], ["C", 0.5, 0.8333, 0.1299], ["C", 0.5, 0.3333, 0.1299], ["C", 0.6667, 0.6667, 0.1299], ["C", 0.8333, 0.0, 0.1299], ["C", 0.6667, 0.1667, 0.1299], ["C", 0.8333, 0.5, 0.1299], ["C", 0.0, 0.8333, 0.1299], ["C", 0.0, 0.3333, 0.1299], ["Si", 0.1667, 0.6667, 0.1732], ["Si", 0.3333, 0.0, 0.1732], ["Si", 0.1667, 0.1667, 0.1732], ["Si", 0.3333, 0.5, 0.1732], ["Si", 0.5, 0.8333, 0.1732], ["Si", 0.5, 0.3333, 0.1732], ["Si", 0.6667, 0.6667, 0.1732], ["Si", 0.8333, 0.0, 0.1732], ["Si", 0.6667, 0.1667, 0.1732], ["Si", 0.8333, 0.5, 0.1732], ["Si", 0.0, 0.8333, 0.1732], ["Si", 0.0, 0.3333, 0.1732], ["C", 1.0, 0.5, 0.1875], ["C", 0.1667, 0.8333, 0.1875], ["C", 0.0, 0.0, 0.1875], ["C", 0.1667, 0.3333, 0.1875], ["C", 0.3333, 0.6667, 0.1875], ["C", 0.3333, 0.1667, 0.1875], ["C", 0.5, 0.5, 0.1875], ["C", 0.6667, 0.8333, 0.1875], ["C", 0.5, 1.0, 0.1875], ["C", 0.6667, 0.3333, 0.1875], ["C", 0.8333, 0.6667, 0.1875], ["C", 0.8333, 0.1667, 0.1875], ["Si", 1.0, 0.5, 0.231], ["Si", 0.1667, 0.8333, 0.231], ["Si", 0.0, 0.0, 0.231], ["Si", 0.1667, 0.3333, 0.231], ["Si", 0.3333, 0.6667, 0.231], ["Si", 0.3333, 0.1667, 0.231], ["Si", 0.5, 0.5, 0.231], ["Si", 0.6667, 0.8333, 0.231], ["Si", 0.5, 1.0, 0.231], ["Si", 0.6667, 0.3333, 0.231], ["Si", 0.8333, 0.6667, 0.231], ["Si", 0.8333, 0.1667, 0.231], ["C", 0.1667, 0.6667, 0.2454], ["C", 0.3333, 0.0, 0.2454], ["C", 0.1667, 0.1667, 0.2454], ["C", 0.3333, 0.5, 0.2454], ["C", 0.5, 0.8333, 0.2454], ["C", 0.5, 0.3333, 0.2454], ["C", 0.6667, 0.6667, 0.2454], ["C", 0.8333, 0.0, 0.2454], ["C", 0.6667, 0.1667, 0.2454], ["C", 0.8333, 0.5, 0.2454], ["C", 0.0, 0.8333, 0.2454], ["C", 0.0, 0.3333, 0.2454], ["H", 0.1667, 0.6667, 0.27], ["H", 0.3333, 0.0, 0.27], ["H", 0.1667, 0.1667, 0.27], ["H", 0.3333, 0.5, 0.27], ["H", 0.5, 0.8333, 0.27], ["H", 0.5, 0.3333, 0.27], ["H", 0.6667, 0.6667, 0.27], ["H", 0.8333, 0.0, 0.27], ["H", 0.6667, 0.1667, 0.27], ["H", 0.8333, 0.5, 0.27], ["H", 0.0, 0.8333, 0.27], ["H", 0.0, 0.3333, 0.27], ["O", 0.3299, 0.1708, 0.9623], ["O", 0.3045, 0.0289, 0.9028], ["O", 0.8083, 0.2123, 0.8341], ["Al", 0.0005, 0.3204, 0.7395], ["Sc", 0.8379, 0.9984, 0.6939], ["Sc", 0.2897, 0.4952, 0.6921], ["O", 0.5163, 0.1805, 0.7241], ["O", 0.2497, 0.0576, 0.7843], ["Sc", 0.3763, 0.2116, 0.8161], ["Sc", 0.8702, 0.6356, 0.8162], ["Sc", 0.506, 0.3339, 0.6963], ["O", 0.341, 0.8574, 0.7846], ["O", 0.3458, 0.6601, 0.9612], ["O", 0.295, 0.0451, 0.8445], ["O", 0.4903, 0.496, 0.6673], ["O", 0.7001, 0.5125, 0.7896], ["O", 0.9968, 0.8868, 0.9033], ["O", 0.3415, 0.6719, 0.6657], ["O", 0.5469, 0.6968, 0.7838], ["Sc", 0.3769, 0.528, 0.756], ["Sc", 0.1831, 0.3903, 0.8112], ["O", 0.4457, 0.3767, 0.8465], ["N", 0.6711, 0.3278, 0.67], ["Al", 0.6436, 0.1127, 0.8121], ["Sc", 0.6013, 0.6578, 0.879], ["Sc", 0.1624, 0.1666, 0.6945], ["O", 0.4923, 0.9964, 0.6684], ["O", 0.6686, 0.8322, 0.9623], ["O", 0.2702, 0.7734, 0.8431], ["O", 0.8504, 0.1796, 0.9605], ["N", 0.4601, 0.4932, 0.9095], ["Sc", 0.0315, 0.2796, 0.9252], ["Sc", 0.4226, 0.7657, 0.8136], ["Sc", 0.7024, 0.1956, 0.934], ["Sc", 0.977, 0.8187, 0.7439], ["O", 0.1666, 0.4895, 0.7308], ["N", 0.5502, 0.1911, 0.7909], ["O", 0.668, 0.9847, 0.7198], ["Sc", 0.6812, 0.1767, 0.6972], ["Sc", 0.0762, 0.0231, 0.8641], ["Al", 0.9104, 0.3628, 0.8598], ["O", 0.1415, 0.189, 0.9002], ["O", 0.0164, 0.8185, 0.8429], ["O", 0.1573, 0.826, 0.6648], ["O", 0.0396, 0.7237, 0.7837], ["O", 0.3525, 0.7726, 0.9047], ["N", 0.9283, 0.9528, 0.7765], ["Sc", 0.8716, 0.5233, 0.6951], ["Sc", 0.5279, 0.859, 0.9319], ["O", 0.8069, 0.8254, 0.7219], ["O", 0.8831, 0.5097, 0.8492], ["Sc", 0.677, 0.3654, 0.7572], ["O", 0.3408, 0.8508, 0.7244], ["O", 0.1687, 0.8374, 0.9606], ["O", 0.5822, 0.038, 0.9036], ["O", 0.9924, 0.9919, 0.9611], ["Sc", 0.3067, 0.3712, 0.8788], ["Sc", 0.166, 0.6691, 0.9371], ["O", 0.0149, 0.5027, 0.9612], ["Sc", 0.6244, 0.4902, 0.9373], ["O", 0.0196, 0.6693, 0.7253], ["O", 0.7059, 0.0159, 0.7895], ["N", 0.67, 0.4937, 0.7215], ["Sc", 0.4017, 0.0404, 0.7598], ["Sc", 0.6637, 0.6529, 0.6965], ["Sc", 0.391, 0.9548, 0.8758], ["O", 0.2596, 0.5816, 0.7865], ["O", 0.0345, 0.274, 0.7777], ["O", 0.5539, 0.974, 0.8412], ["Sc", 0.2792, 0.9596, 0.6946], ["Sc", 0.9097, 0.0845, 0.8106], ["O", 0.0008, 0.1716, 0.7206], ["O", 0.0001, 0.4957, 0.6664], ["O", 0.3594, 0.3839, 0.788], ["O", 0.8051, 0.6614, 0.9624], ["Sc", 0.8289, 0.8295, 0.9332], ["O", 0.1862, 0.3491, 0.9627], ["O", 0.8159, 0.1474, 0.6667], ["O", 0.3193, 0.3469, 0.7189], ["O", 0.3251, 0.1562, 0.6676], ["O", 0.6803, 0.8517, 0.9017], ["O", 0.8218, 0.6559, 0.6671], ["O", 0.7164, 0.6592, 0.842], ["O", 0.411, 0.6097, 0.8481], ["Sc", 0.1928, 0.8758, 0.8146], ["O", 0.6636, 0.8302, 0.6672], ["O", 0.4865, 0.5052, 0.9664], ["O", 0.84, 0.3329, 0.7312], ["O", 0.4777, 0.6551, 0.7179], ["Sc", 0.7145, 0.8789, 0.7601], ["O", 0.7502, 0.6327, 0.9053], ["Sc", 0.552, 0.5419, 0.814], ["Sc", 0.9324, 0.6879, 0.8807], ["Sc", 0.1234, 0.1245, 0.7626], ["O", 0.1699, 0.3282, 0.6648], ["O", 0.0982, 0.4227, 0.8503], ["Sc", 0.1801, 0.6855, 0.7535], ["Sc", 0.2267, 0.6153, 0.8731], ["O", 0.9988, 0.0126, 0.6658], ["O", 0.5308, 0.0093, 0.9619], ["O", 0.0682, 0.634, 0.8974], ["O", 0.6637, 0.3381, 0.9601], ["O", 0.8821, 0.0042, 0.8532], ["O", 0.1384, 0.1873, 0.8265], ["Al", 0.3399, 0.4939, 0.9416], ["Sc", 0.7371, 0.0495, 0.873], ["N", 0.8607, 0.2588, 0.8975], ["Sc", 0.4868, 0.8314, 0.6967], ["Sc", 0.1828, 0.0314, 0.9333], ["N", 0.1588, 0.0098, 0.7255], ["O", 0.2043, 0.4746, 0.9117]]}, "definitions": "The barrier for holes is the channel's valence edge less the insulator's, and that for electrons is the insulator's conduction edge less the channel's. By our own rule, the glass's valence edge passes over one filled level for every 20 anions, which in oxides usually puts it 0.2 to 0.7 eV under the highest, and with nitrogen can put it further. Its conduction edge passes over up to as many empty levels that are spread over fewer than ten atoms.", "run_times": ["r²SCAN and HSE06 on the channel's crystal (8 atoms): 8 s on 16 vCPUs (Intel Xeon).", "melt, quench and vibrations of the glass with PET-MAD, 6 runs (107 atoms): 1,516 to 3,002 s each on 4 vCPUs (AMD EPYC, Intel Xeon).", "r²SCAN relaxation of the glass in the DFT code, 6 runs (107 atoms): 101 to 577 s each on 16 vCPUs (AMD EPYC, Intel Xeon).", "levels of the glass in the DFT code, once with HSE06 and twice with dielectric-dependent PBE0, 6 runs (107 atoms): 241 to 368 s each on 16 vCPUs (AMD EPYC).", "melt and quench of the insulator on the channel with PET-MAD, 10 runs (279 atoms): 813 to 1,765 s each on 16 vCPUs (AMD EPYC, Intel Xeon).", "r²SCAN relaxation of the stack in the DFT code, 10 runs (375 atoms): 163 to 303 s each on 16 vCPUs (AMD EPYC, Intel Xeon)."]}